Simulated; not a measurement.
{"material": "amorphous Al₃O₃N", "defect": "F in place of N", "method": "These results are calculated by density functional theory, in the hybrid HSE06 unless a key names another functional. The film is modelled by 6 periodic cells, with no surface, which were chosen from 12 for a low energy and a wide gap. First the learned potential PET-MAD-S 1.6 quenched them from the melt at about 60 K/ps, with springs to keep hot anions from pairing. r²SCAN then aged each by keeping whichever of over 100 local disturbances lowered it, and r²SCAN+rVV10 relaxed it to zero stress. Plain r²SCAN then relaxed its atoms once more. Each site is a random N atom of a cell. The film only relaxes about the defect, and isn't melted or annealed with it, so an impurity that was there during growth may be bonded otherwise. Our plane-wave PAW DFT code relaxed each charge at fixed volume and spin, first in r²SCAN (500 eV) from distorted starts and from the neighbouring charges' structures, and then in HSE06 (450 eV) from the best of those, at the k-point (¼, ¼, ¼), with Γ too for the band edges. Spin–orbit coupling and zero-point motion are left out. Charged cells have Kumagai and Oba's correction, and vertical levels that of Gake et al., both in our own code, with the film's dielectric constants from perturbation theory in r²SCAN, at Γ in one to three of its cells.", "known_error": "In our tests, mostly on vacancies, H and main-group guests in oxides and nitrides, a site's thermodynamic level in HSE06 moved by 0.05 eV in VASP at the same structures (root mean square), by 0.2 in a cell four times as large, and by 0.2 with 60% more starts, which moved a mean of six sites by 0.1. Most hardly moved, and a few by 1 eV or more. Those starts moved HSE06's vertical levels by 0.4 eV, and formation energies in both HSE06 and r²SCAN by 0.2, apart from two sites in Si₃N₄. Where we compared them, HSE06's gaps of such cells lay from about 1.5 eV under measured ones (SiO₂ and AlN) to about 1 over (Nb₂O₅), so whether a level near an edge is in a real film's gap isn't settled.", "check_against_measurements": "We found no measured level of an identified defect in an amorphous nitride. In HSE06, eleven vertical levels in amorphous oxides were 0.9 eV from measured absorption, photoemission and detrapping energies (root mean square), which misses our bar of 0.6, though an absorption also has the attraction that these leave out. The error in a change was 1.2 eV, against 2.1 for predicting none. HSE06's thermodynamic levels in two silicate glasses failed against redox potentials in melts: under 80% of pairs were in order, and changes were worse than predicting none. A melt compensates each charge and these cells don't, and the errors follow the defect's charge, by about 1 eV for each unit.", "definitions": "A level is the Fermi level at which two relaxed charges are equal in energy, whatever barrier lies between them. A vertical level keeps the atoms of its first charge, and has no attraction between electron and hole. Each method's edges are its own highest filled and lowest empty levels of the same cell with nothing added. They can be tail states, and they and the film's own traps can lie on the miscoordinated atoms that a fast quench leaves. U is the level at which a charge gains an electron less that at which it loses one. It is given only at sites where every carrier is on or beside the defect, so its mean needn't be the difference of the mean levels. A carrier counts as spread if under about half of it lies in a sphere of 15 atoms' volume. So small a cell can't hold a shallow, hydrogen-like state. A state with no unpaired electron is spin-restricted. Each method has its own state of each charge, which is the lowest that it found, except that one with a spread carrier has to be 0.7 eV lower to count, and one with a carrier trapped elsewhere 0.5 eV. Charges that weren't tried can be lower, as the film itself can trap further carriers. A bond is any contact within 0.45 Å of the covalent radii's sum that no third atom bridges at over 80°. Formation energies have the Fermi level at the method's own valence edge, and exchange atoms with F₂ molecules and N₂ molecules. They leave out what the glass itself gained, where undoing the defect shows a gain. An atom's spin or share is that in its Voronoi cell.", "charges_tried": ["+2", "+1", "0", "−1"], "site": "5 of 6", "place_angstrom": [4.24, -0.02, 9.52], "bonds_of_the_N_that_was_there_in_r2scan": "Al at 1.83, Al at 1.84, Al at 1.90, Al at 2.15 Å", "the_host_cells_atoms_by_number_of_bonds_in_r2scan": {"Al": {"4": 36, "5": 11, "6": 1}, "N": {"3": 1, "4": 15}, "O": {"2": 4, "3": 42, "4": 2}}, "structure_before_relaxing_made_from_the_r2scan_host": {"lattice_angstrom": [[10.747, 0.063, -0.013], [0.063, 10.607, -0.083], [-0.013, -0.084, 10.771]], "positions_angstrom": {"Al1": [4.97, 9.15, 8.51], "Al2": [7.06, 2.81, 0.68], "Al3": [4.66, 8.44, 1.82], "Al4": [0.0, 4.82, 3.97], "Al5": [1.04, 0.52, 3.96], "Al6": [10.38, 3.43, 6.96], "Al7": [1.44, 8.41, 1.84], "Al8": [4.09, 1.99, 5.47], "Al9": [0.85, 1.63, 9.69], "Al10": [5.42, 4.84, 6.06], "Al11": [10.29, 10.41, 0.1], "Al12": [6.52, 3.32, 3.67], "Al13": [8.09, 8.86, 5.52], "Al14": [4.03, 7.39, 6.82], "Al15": [5.73, 10.06, 4.16], "Al16": [8.5, 2.11, 8.92], "Al17": [7.48, 10.3, 1.66], "Al18": [2.21, 3.86, 5.64], "Al19": [1.38, 2.98, 1.75], "Al20": [2.85, 3.93, 10.62], "Al21": [6.45, 6.98, 9.17], "Al22": [5.55, 5.58, 1.44], "Al23": [3.93, 1.57, 8.52], "Al24": [3.11, 9.58, 5.5], "Al25": [1.36, 7.62, 8.22], "Al26": [2.93, 4.55, 7.99], "Al27": [8.13, 5.8, 4.82], "Al28": [8.09, 5.38, 10.43], "Al29": [6.74, 0.98, 6.61], "Al30": [8.04, 4.92, 7.69], "Al31": [2.77, 5.56, 2.85], "Al32": [5.24, 0.34, 0.28], "Al33": [8.39, 7.1, 2.32], "Al34": [9.85, 7.68, 10.35], "Al35": [8.19, 9.63, 8.49], "Al36": [1.31, 1.1, 6.67], "Al37": [2.24, 10.04, 9.14], "Al38": [3.59, 6.93, 9.96], "Al39": [9.07, 2.25, 4.69], "Al40": [5.78, 6.73, 4.04], "Al41": [5.72, 4.04, 9.25], "Al42": [9.47, 7.08, 7.56], "Al43": [1.74, 6.68, 5.58], "Al44": [10.71, 9.27, 6.23], "Al45": [2.51, 0.35, 1.35], "Al46": [9.08, 4.17, 2.27], "Al47": [4.35, 2.81, 2.24], "Al48": [9.7, 10.02, 3.06], "N49": [9.24, 5.75, 3.33], "N50": [5.91, 3.66, 1.81], "N51": [2.95, 3.99, 1.75], "N52": [4.0, 3.32, 9.25], "N53": [6.61, 4.83, 4.68], "N54": [9.12, 3.63, 8.21], "N55": [8.16, 6.39, 8.83], "N56": [1.42, 10.25, 5.49], "N57": [4.75, 7.25, 8.58], "N58": [3.85, 3.96, 6.37], "N59": [9.0, 8.8, 7.11], "N60": [6.22, 5.45, 10.39], "N61": [1.72, 5.2, 4.48], "N62": [1.32, 0.25, -0.03], "N63": [2.1, 1.23, 8.31], "O64": [7.52, 2.08, 5.53], "O65": [9.13, 9.28, 9.92], "O66": [1.01, 9.34, 7.9], "O67": [10.09, 1.07, 3.94], "O68": [2.93, 7.86, 5.21], "O69": [4.04, 9.2, 6.99], "O70": [0.74, 9.66, 2.88], "O71": [10.42, 1.7, 6.7], "O72": [3.06, 9.29, 1.68], "O73": [5.86, 9.45, 1.0], "O74": [5.13, 6.57, 5.79], "O75": [7.7, 0.71, 8.09], "O76": [1.78, 1.45, 2.58], "O77": [8.43, 8.83, 2.4], "O78": [6.71, 9.99, 5.69], "O79": [4.35, 7.02, 0.79], "O80": [6.93, 2.8, 9.66], "O81": [8.91, 5.81, 6.4], "O82": [6.84, 1.05, 0.6], "O83": [5.02, 1.48, 6.99], "O84": [0.05, 3.76, 2.51], "O85": [1.3, 4.02, 7.21], "O86": [2.51, 6.42, 7.27], "O87": [9.2, 0.27, 1.57], "O88": [2.66, 5.43, 9.67], "O89": [10.09, 3.72, 5.17], "O90": [0.35, 7.38, 6.38], "O91": [10.68, 6.99, 8.93], "O92": [6.71, 6.59, 2.32], "O93": [8.23, 2.95, 3.2], "O94": [8.49, 3.98, 0.65], "O95": [4.47, 5.87, 3.07], "O96": [2.22, 2.11, 5.33], "O97": [6.73, 0.32, 3.23], "O98": [5.18, 8.48, 3.53], "O99": [2.46, 8.22, 9.53], "O100": [0.21, 8.56, 0.61], "O101": [9.58, 9.32, 4.72], "O102": [4.84, 2.6, 3.97], "O103": [6.29, 4.57, 7.62], "O104": [1.75, 6.79, 2.25], "O105": [9.85, 1.3, 9.79], "O106": [1.32, 3.09, -0.06], "O107": [6.67, 8.85, 8.88], "O108": [7.43, 7.43, 4.73], "O109": [4.07, 1.28, 1.29], "O110": [8.97, 6.67, 0.65], "O111": [4.11, 0.18, 4.8], "F112": [4.24, -0.02, 9.52]}}, "gap_in_hse06_ev": 4.52, "gap_in_r2scan_ev": 3.7, "levels": [{"charges": "+2/+1", "above_valence_edge_in_hse06_ev": 3.56, "below_conduction_edge_in_hse06_ev": 0.96, "above_valence_edge_in_r2scan_ev": 2.81, "notes_on_hse06": ["Here the spin changes on the atoms beside the F, and hardly on the F itself."]}, {"charges": "+1/0", "above_valence_edge_in_hse06_ev": 2.41, "below_conduction_edge_in_hse06_ev": 2.11, "above_valence_edge_in_r2scan_ev": 1.87, "notes_on_hse06": ["Here the spin changes on the atoms beside the F, and hardly on the F itself."]}, {"charges": "0/−1", "above_valence_edge_in_hse06_ev": 4.73, "below_conduction_edge_in_hse06_ev": -0.21, "above_valence_edge_in_r2scan_ev": 4.51, "notes_on_hse06": ["Here it lies above the conduction edge, so charge −1 is at best metastable.", "Here a carrier lies mainly on the film's atoms beyond the defect's first neighbours at charge −1, in a trap that the film has anyway or that the defect made."]}, {"charges": "+2/0", "above_valence_edge_in_hse06_ev": 2.98, "below_conduction_edge_in_hse06_ev": 1.54, "above_valence_edge_in_r2scan_ev": 2.34}], "vertical_levels": [{"from_charge": "0", "to_charge": "+1", "above_valence_edge_in_hse06_ev": 0.62, "below_conduction_edge_in_hse06_ev": 3.9}], "u_by_charge_in_hse06_ev": {"+1": -1.14}, "states_in_hse06": [{"charge": "+2", "unpaired_electrons": 0, "lowest_of_the_charges_tried_at_fermi_levels": "below 2.98 eV", "formation_energy_in_hse06_ev": -6.43, "formation_energy_in_r2scan_ev": -5.05, "correction_included_in_hse06_ev": 0.66, "bonds_of_the_added_F": "Al at 1.78, Al at 1.80 Å", "unpaired_electrons_tried_in_either_method": [0], "starts": {"HSE06": 1, "r²SCAN": 9}, "largest_force_ev_per_angstrom": 0.04, "relaxed_positions_of_atoms_that_moved_over_0.15_angstrom": {"Al1": [4.99, 9.0, 8.45], "Al4": [0.02, 4.69, 4.06], "Al8": [4.12, 1.76, 5.18], "Al9": [0.48, 1.78, 9.56], "Al12": [6.42, 3.43, 3.51], "Al16": [8.32, 2.08, 8.95], "Al20": [2.7, 4.05, 10.57], "Al23": [3.97, 2.31, 7.87], "Al26": [2.86, 4.82, 8.05], "Al32": [5.36, 0.39, 0.45], "Al36": [1.59, 1.06, 6.77], "Al37": [2.09, 10.16, 8.97], "Al39": [9.04, 2.25, 4.52], "Al45": [2.43, 0.4, 1.18], "Al47": [4.26, 2.86, 2.07], "N52": [3.94, 3.58, 9.25], "N58": [3.84, 3.92, 6.6], "N62": [1.23, 0.41, -0.24], "N63": [2.81, 0.93, 8.08], "O64": [7.81, 1.96, 5.65], "O71": [11.03, 1.84, 7.69], "O72": [3.04, 9.37, 1.54], "O74": [5.04, 6.46, 5.72], "O83": [5.19, 1.63, 6.66], "O85": [1.3, 4.18, 7.22], "O88": [2.5, 5.61, 9.72], "O89": [10.22, 3.49, 5.26], "O99": [2.62, 8.44, 9.35], "O102": [4.76, 2.61, 3.8], "O105": [9.58, 1.33, 9.96], "O106": [1.18, 3.16, -0.16], "O109": [4.01, 1.31, 1.09], "O111": [4.09, 0.05, 4.68], "F112": [4.68, -0.22, 9.66]}}, {"charge": "+1", "unpaired_electrons": 1, "carriers": "on or beside the defect", "formation_energy_in_hse06_ev": -2.87, "formation_energy_in_r2scan_ev": -2.24, "correction_included_in_hse06_ev": 0.17, "bonds_of_the_added_F": "Al at 1.77, Al at 1.93 Å", "atoms_with_most_spin": [{"atom": "Al23", "spin": 0.32, "from_the_added_atom_angstrom": 2.9, "bonds": "N at 1.81, O at 1.83, N at 1.86 Å"}, {"atom": "Al32", "spin": 0.27, "from_the_added_atom_angstrom": 1.9, "bonds": "O at 1.76, O at 1.78, O at 1.80, F at 1.93 Å"}, {"atom": "F112", "spin": 0.1}], "unpaired_electrons_tried_in_either_method": [1], "starts": {"HSE06": 1, "r²SCAN": 15}, "largest_force_ev_per_angstrom": 0.04, "relaxed_positions_of_atoms_that_moved_over_0.15_angstrom": {"Al1": [4.99, 8.99, 8.48], "Al6": [10.46, 3.42, 7.09], "Al9": [0.71, 1.63, 9.51], "Al12": [6.43, 3.43, 3.54], "Al23": [4.18, 1.76, 8.46], "Al32": [5.35, 0.45, 0.27], "Al36": [1.6, 1.04, 6.83], "Al37": [2.04, 9.94, 9.11], "N52": [4.0, 3.46, 9.2], "N63": [2.6, 0.89, 8.35], "O64": [7.7, 2.03, 5.63], "O71": [10.99, 1.81, 7.65], "O83": [5.17, 1.56, 6.93], "O89": [10.2, 3.53, 5.26], "O105": [9.73, 1.34, 9.96], "O109": [4.02, 1.3, 1.14], "F112": [4.22, -0.76, 9.95]}}, {"charge": "0", "unpaired_electrons": 0, "carriers": "on or beside the defect", "lowest_of_the_charges_tried_at_fermi_levels": "above 2.98 eV", "formation_energy_in_hse06_ev": -0.46, "formation_energy_in_r2scan_ev": -0.37, "bonds_of_the_added_F": "Al at 1.81, Al at 2.05, Al at 2.21 Å", "shortest_new_or_shortened_unbridged_contacts_between_the_films_cations": ["Al23–Al32 at 2.77 Å"], "other_minima": [{"uncorrected_energy_over_this_in_hse06_ev": 0.12, "unpaired_electrons": 0}], "unpaired_electrons_tried_in_either_method": [0, 2], "starts": {"HSE06": 3, "r²SCAN": 23}, "largest_force_ev_per_angstrom": 0.018, "relaxed_positions_of_atoms_that_moved_over_0.15_angstrom": {"Al6": [10.48, 3.41, 7.09], "Al9": [0.81, 1.56, 9.48], "Al12": [6.43, 3.44, 3.55], "Al23": [4.25, 1.55, 8.58], "Al25": [1.27, 7.49, 8.13], "Al32": [5.37, 0.5, 0.09], "Al36": [1.61, 1.03, 6.85], "Al37": [2.07, 9.83, 9.17], "N63": [2.53, 0.87, 8.41], "O64": [7.69, 2.04, 5.63], "O71": [10.97, 1.79, 7.61], "O73": [5.87, 9.61, 0.97], "O82": [6.93, 1.15, 0.69], "O83": [5.16, 1.54, 6.94], "O89": [10.2, 3.53, 5.25], "O99": [2.26, 8.03, 9.49], "O105": [9.78, 1.33, 9.94], "O109": [4.04, 1.29, 1.13], "F112": [3.88, -1.01, 10.06]}}, {"charge": "−1", "unpaired_electrons": 1, "carriers": "some trapped elsewhere in the film", "formation_energy_in_hse06_ev": 4.27, "formation_energy_in_r2scan_ev": 4.14, "correction_included_in_hse06_ev": 0.22, "bonds_of_the_added_F": "Al at 1.87, Al at 2.10, Al at 2.21 Å", "shortest_new_or_shortened_unbridged_contacts_between_the_films_cations": ["Al23–Al32 at 2.72 Å"], "atoms_with_most_spin": [{"atom": "Al1", "spin": 0.34, "from_the_added_atom_angstrom": 1.9, "bonds": "O at 1.81, F at 1.87, O at 1.91, N at 2.28, Al at 2.53 Å"}, {"atom": "Al32", "spin": 0.11, "from_the_added_atom_angstrom": 2.2, "bonds": "O at 1.81, O at 1.84, O at 1.88, F at 2.21, Al at 2.71 Å"}], "other_minima": [{"uncorrected_energy_over_this_in_hse06_ev": 0.52, "unpaired_electrons": 1, "carriers": "on or beside the defect"}], "unpaired_electrons_tried_in_either_method": [1], "starts": {"HSE06": 2, "r²SCAN": 20}, "largest_force_ev_per_angstrom": 0.032, "relaxed_positions_of_atoms_that_moved_over_0.15_angstrom": {"Al1": [4.97, 9.82, 8.24], "Al2": [7.02, 2.97, 0.61], "Al3": [4.68, 8.61, 1.69], "Al4": [0.01, 4.69, 4.09], "Al6": [10.63, 3.39, 7.17], "Al8": [4.19, 2.1, 5.51], "Al9": [0.59, 1.66, 9.65], "Al12": [6.45, 3.42, 3.55], "Al14": [4.17, 7.19, 6.99], "Al23": [4.44, 1.69, 8.6], "Al25": [1.28, 7.56, 8.08], "Al26": [3.13, 4.76, 8.02], "Al32": [5.38, 0.57, 0.08], "Al35": [8.01, 9.5, 8.52], "Al36": [1.82, 0.99, 6.88], "Al37": [2.19, 9.86, 9.09], "Al41": [5.67, 4.28, 9.18], "Al43": [1.75, 6.77, 5.45], "N54": [9.21, 3.5, 8.21], "N57": [4.67, 6.38, 8.54], "N62": [1.29, 0.28, -0.2], "N63": [3.06, 0.54, 8.14], "O64": [7.84, 1.92, 5.74], "O68": [2.76, 7.98, 4.82], "O69": [4.07, 8.91, 6.97], "O71": [11.33, 1.85, 7.84], "O73": [5.91, 9.66, 0.94], "O79": [4.4, 7.14, 0.7], "O80": [6.9, 2.95, 9.61], "O82": [6.96, 1.22, 0.67], "O83": [5.29, 1.79, 6.89], "O85": [1.41, 4.22, 7.25], "O86": [2.5, 6.52, 7.11], "O88": [2.47, 5.42, 9.74], "O89": [10.28, 3.48, 5.32], "O96": [2.34, 2.16, 5.52], "O98": [5.23, 8.55, 3.41], "O99": [2.39, 8.06, 9.38], "O103": [6.41, 4.52, 7.53], "O105": [9.67, 1.31, 10.02], "O107": [6.41, 8.67, 8.78], "F112": [4.05, -1.05, 9.96]}}]}